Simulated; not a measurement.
{"formula": "CuGaTe2", "space_group": "I-42d", "property": "Seebeck coefficient against doping and temperature", "of": {"carriers": "holes"}, "method": {"name": "Boltzmann equation at a constant relaxation time, on r²SCAN's bands with spin–orbit coupling and without rVV10", "program": "The DFT code and BoltzTraP2 26.3.1", "known_error": "In our tests on 18 doped crystals with gaps under 1 eV in r²SCAN, it missed 76 measured coefficients by 24 μV/K in the median, and nine in ten by under 100."}, "notes": ["BoltzTraP2 interpolated the bands from 179 k-points that symmetry leaves distinct, and misses further points near the edges by about 2 meV.", "Each mass is that of one parabolic band with as many holes and the same conductivity or Seebeck coefficient. Those are of the holes alone, and count the undoped crystal's own among them.", "The values without an axis are for grains of all orientations side by side.", "While one sign of carrier conducts, the coefficient depends on how the relaxation time changes with energy, and not on its length. The second set of values has scattering in proportion to the density of states, which in doped crystals missed measurements by more, nearly always falling short, and sometimes had the wrong sign.", "Doping only moves the Fermi level in the static crystal's bands, which is crude at 10²¹ per cm³. Phonon drag and polarons are left out, and whether the crystal can be so doped or so heated isn't calculated.", "The remaining notes are on the crystal's structure and ground state.", "r²SCAN+rVV10 puts Cu's and Ag's filled d levels too high, so such a compound's gap is typically 0.6 to 1.1 eV too narrow, and can close.", "With spin–orbit coupling a gap in r²SCAN+rVV10 is usually too narrow, so it needn't be nearer the real one than the gap without."], "caution": "Some of these results are doubtful; see the notes after them.", "values": {"net_doping_per_cm3": [1e+18, 1e+19, 1e+20, 1e+21], "seebeck_coefficient_microvolt_per_K": {"300 K": [424, 236, 89, 33], "600 K": [526, 336, 161, 65], "900 K": [142, 389, 219, 96]}, "seebeck_coefficient_with_scattering_by_density_of_states_microvolt_per_K": {"300 K": [329, 162, 46, 7], "600 K": [417, 257, 96, 15], "900 K": [-171, 272, 139, 27]}, "seebeck_coefficient_by_axis_microvolt_per_K": {"a": {"300 K": [429, 238, 88, 34], "600 K": [527, 336, 161, 66], "900 K": [123, 389, 220, 96]}, "c": {"300 K": [415, 233, 90, 32], "600 K": [526, 335, 162, 64], "900 K": [182, 391, 219, 96]}}, "conductivity_over_relaxation_time_1e18_per_ohm_m_s": {"300 K": [0.068, 0.67, 6.0, 44], "600 K": [0.061, 0.61, 5.6, 43], "900 K": [0.12, 0.56, 5.2, 42]}, "conductivity_over_relaxation_time_by_axis_1e18_per_ohm_m_s": {"a": {"300 K": [0.067, 0.66, 6.0, 44], "600 K": [0.061, 0.6, 5.6, 43], "900 K": [0.13, 0.56, 5.2, 42]}, "c": {"300 K": [0.071, 0.68, 6.1, 43], "600 K": [0.062, 0.61, 5.7, 43], "900 K": [0.12, 0.56, 5.3, 41]}}, "undoped_seebeck_coefficient_microvolt_per_K": {"600 K": -258, "900 K": -152}, "undoped_seebeck_coefficient_with_scattering_by_density_of_states_microvolt_per_K": {"600 K": -484, "900 K": -286}, "undoped_seebeck_coefficient_by_axis_microvolt_per_K": {"a": {"600 K": -276, "900 K": -173}, "c": {"600 K": -218, "900 K": -106}}, "undoped_conductivity_over_relaxation_time_1e18_per_ohm_m_s": {"600 K": 0.0072, "900 K": 0.12}, "undoped_conductivity_over_relaxation_time_by_axis_1e18_per_ohm_m_s": {"a": {"600 K": 0.0074, "900 K": 0.13}, "c": {"600 K": 0.0069, "900 K": 0.11}}, "undoped_carriers_of_each_sign_per_cm3": {"600 K": 3.7e+16, "900 K": 8.2e+17}, "fermi_level_below_the_valence_band_top_eV": {"300 K": [-0.05, 0.01, 0.13, 0.41], "600 K": [-0.18, -0.05, 0.1, 0.4], "900 K": [-0.3, -0.14, 0.06, 0.38]}, "conductivity_mass_in_electron_masses": {"300 K": [0.41, 0.42, 0.47, 0.65], "600 K": [0.46, 0.47, 0.5, 0.66], "900 K": [0.51, 0.51, 0.54, 0.68]}, "seebeck_mass_in_electron_masses": {"300 K": [0.58, 0.61, 0.67, 1.1], "600 K": [0.67, 0.68, 0.73, 1.1], "900 K": [0.76, 0.77, 0.81, 1.1]}, "highest_power_factor_over_relaxation_time_1e10_W_per_m_K2_s": {"300 K": 5.0, "600 K": 18, "900 K": 38}, "doping_at_that_power_factor_per_cm3": {"300 K": 5e+19, "600 K": 1e+21, "900 K": 1e+21}, "seebeck_coefficient_at_that_power_factor_microvolt_per_K": {"300 K": 123, "600 K": 65, "900 K": 96}, "with_a_coefficient_of_at_least_100_microvolt_per_K": {"highest_power_factor_over_relaxation_time_1e10_W_per_m_K2_s": {"600 K": 16, "900 K": 38}, "doping_at_that_power_factor_per_cm3": {"600 K": 3e+20, "900 K": 9e+20}, "seebeck_coefficient_at_that_power_factor_microvolt_per_K": {"600 K": 101, "900 K": 100}}, "gap_of_these_bands_eV": 0.61}, "structure": {"cell": {"a": 6.002, "c": 11.954}, "sites": [["Cu", "4a", 0, 0, 0], ["Ga", "4b", 0, 0, 0.5], ["Te", "8d", 0.2382, 0.25, 0.125]], "relaxed_in": "r²SCAN+rVV10", "starting_structure": "a calculated one from the Materials Project"}, "ground_state": {"method": "r²SCAN+rVV10", "program": "dft", "energy_above_hull_meV_per_atom": 0, "magnetic_order": "none"}, "notes_on_the_results": {"notes": ["The undoped crystal's own electrons and holes change the coefficient by 10 μV/K or more up to 10¹⁹ per cm³ at 900 K, and the second set's often at heavier doping and lower temperature too. Those values hang on the gap, and on giving electrons and holes the same relaxation time. r²SCAN usually makes a gap too narrow. HSE06 gives these bands a gap of 1.18 eV.", "The bands have a gap of 0.61 eV, against a gap of 0.79 eV without spin–orbit coupling.", "Within 0.3 eV of their top, the valence bands have maxima at Γ (one valley) and at Γ (one valley, 0.03 eV lower).", "The undoped values hang on the gap, and the coefficient above all on the assumption that electrons and holes have the same relaxation time. At 600 K they hold only for a perfect crystal, since a real one's defects can outnumber so few carriers. At 300 K the gap is too wide for the sums to give them.", "The highest power factor is sought among the dopings of 10¹⁷ to 10²¹ per cm³ that give the coefficient the carriers' own sign, and leave the Fermi level within 0.5 eV of the gap. At 600 and 900 K it is still rising at one of those limits. At 600 and 900 K its coefficient is under 100 μV/K in size, so the carriers' own conduction of heat would leave a poor thermoelectric.", "The remaining notes are on the crystal's structure and ground state.", "Learned potentials relaxed some other structures of this formula and put them higher, and DFT didn't calculate them, so one may still be lower."]}, "run_times": {"this_property": ["r²SCAN single point, 2 runs (8 atoms): 11 s (75 k-points) and 11 s (200 k-points) on 4 vCPUs (AMD EPYC).", "r²SCAN single point with band energies, 2 runs (8 atoms, 5×5×5 k-mesh): 10 s (bands at 3 k-points) and 25 s (bands at 70 k-points) on 4 vCPUs (AMD EPYC).", "r²SCAN+SOC single point with band energies, 4 runs (8 atoms, 5×5×5 k-mesh): from 33 s (bands at 27 k-points) to 60 s (bands at 70 k-points) on 16 vCPUs, summing to 3.3 min.", "BoltzTraP2, band interpolation and Boltzmann transport (8 atoms, 14 bands, 179 irreducible k-points): 10 s on 4 vCPUs (AMD EPYC).", "BoltzTraP2, band interpolation and search for valleys (8 atoms, 14 bands, 179 irreducible k-points): 8 s on 4 vCPUs (AMD EPYC).", "Together these used 58 vCPU-minutes."]}}